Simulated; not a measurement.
{"material": "Os(0001) on NaTaO₃(120) (orthorhombic perovskite structure)", "family": "metal films on oxides and halides", "design": {"metal": "Os(0001)", "substrate": "NaTaO3(120)"}, "interface": "Os(0001) on NaTaO₃(120) (orthorhombic perovskite structure)", "metal_structure": "hcp", "model": "A clean film on a clean face, at 0 K. It is strained to a common cell with at least six of its atoms to a layer, and never to a smaller one or a multiple of that, even where the two lattices match, so it usually meets the face at many different sites. The work of adhesion is the work to part them, or twice the metal's surface energy if that is less. The contact angle follows from it by the Young–Dupré equation.", "method": "r²SCAN+rVV10 with PAW at 450 eV, in the DFT code. The learned potential PET-MAD searched for the face's reconstruction and the film's placing, and DFT relaxed the lowest that it found, with the ceramic's lower half held and the film's outer layers rigid. There is no dipole correction. Each material's crystal and surface energy, and an insulator's band edges, were calculated once beforehand, and aren't among this design's timed runs.", "check_against_measurements": {"summary": "The work of adhesion was compared with published wetting, mostly read at second hand (Harding 1970, Ogino 1973, Li 1992, Gladkikh 2015, and others). Nearly all is of liquid drops, whose works were divided by 0.78, the median ratio of the liquids' measured tensions to the calculated surface energies. On 46 pairs, changes were 0.73 J/m² off, against 0.84 for predicting none, but changes of substrate alone were no better than predicting none, and Fe, Co and Ni on silica came out about 1 J/m² too low. So the least change is supported only for a change of metal. A single contact angle, fitted to all pairs, does better, at 0.60. Pairs that reacted in the laboratory were left out, though some are allowed here, such as Ti on MgO. The angle was not scored, and the height and the barrier are unchecked. Three pairs that were found later, on Y₂O₃ and BaTiO₃, were missed by 0.4 to 0.6 J/m², and leave those figures nearly as they are. Only 16 of the listed crystals were compared, so the rest are unchecked, as are films of Sb, Bi and compounds.", "properties": {"work of adhesion": {"bar": "missed, with an error in a change of 0.73 J/m² where at most 0.45 was allowed, and 73% of signs right where 80% were needed", "least_change_taken_as_resolved": "0.8 J/m²"}}, "failed": {"a work of adhesion's change between two substrates": "an error in a change of 0.68 J/m², against a bar of 0.45 and 0.60 for predicting no change"}}, "known_limit": "The work to part is the strained film's, while the metal's surface energy is the unstrained one. The contact angle, the cap on the work of adhesion and any interface energy therefore mix the two, and may be biased where the strain changes the film's area by over 5%, as it does in this cell. The size of that bias wasn't calculated.", "warnings": ["A barrier below about 1 eV may be no barrier at all, since r²SCAN's Fermi level stops near its own conduction edge, which lies up to 0.8 eV below HSE06's.", "There is no Hubbard U, and no spin unless the metal is a magnet, so electrons that pass to the oxide's cations are poorly described."], "work_of_adhesion_J_per_m2": 1.15, "work_to_part_J_per_m2": 1.15, "work_to_part_before_sides_relax_J_per_m2": 2.7, "work_to_part_by_PET_MAD_J_per_m2": 0.52, "given_back_as_sides_relax_J_per_m2": {"film": 0.08, "ceramic": 1.46}, "contact_angle_degrees": 133, "metal_surface_energy_J_per_m2": 3.64, "ceramic_surface_energy_mean_of_both_faces_J_per_m2": 1.39, "first_layer_above_highest_ceramic_atom_angstrom": 1.58, "first_layer_to_nearest_ceramic_atom": {"Os–O": {"least_angstrom": 2.07, "mean_angstrom": 2.68, "film_atoms": 12, "film_atoms_near_the_least": 6, "near_means_within_angstrom": 0.35}, "Os–Na": {"least_angstrom": 2.83, "mean_angstrom": 3.54, "film_atoms": 12, "film_atoms_near_the_least": 3, "near_means_within_angstrom": 0.35}, "Os–Ta": {"least_angstrom": 2.74, "mean_angstrom": 3.39, "film_atoms": 12, "film_atoms_near_the_least": 4, "near_means_within_angstrom": 0.35}}, "in_the_top_angstrom_of_a_cell_of_the_bare_face": "2 O and 2 Na", "area_angstrom2": 73.1, "film_principal_strains": [-0.0047, -0.0514], "angle_as_laid_between_film_shortest_in_plane_bond_and_face_shortest_repeat_degrees": 0.0, "k_mesh": [5, 2, 1], "electron_barrier_with_HSE06_edges_eV": 0.81, "ceramic_HSE06_gap_on_its_mesh_eV": 4.28, "barrier_range_over_the_middle_atoms_eV": 0.62, "barrier_definition": "The bulk's HSE06 conduction edge, lined up on the electrostatic potential at the slab's middle atoms, less the slab's r²SCAN+rVV10 Fermi level. The range is the span of those atoms' line-ups. That span is between single sites of a thin, relaxed slab, and isn't the mean's error. In 173 test designs the innermost atoms alone moved the mean by at most about 0.25 eV.", "bulk_HSE06_and_r2SCAN_edges_seconds_on_16_CPUs": 293, "crystals": ["NaTaO₃ is indexed in Pnma, with a = 5.504 Å, b = 7.742 Å, c = 5.435 Å, as DFT relaxed it. It started from the Crystallography Open Database's entry 2310716, which PET-MAD relaxed first."], "structure_relaxed_by_PET_MAD": {"cell_angstrom": [[0.0, 5.435, 0.0], [-13.458, 0.0, 0.0], [0.0, 0.0, 29.103]], "elements": ["O", "O", "Na", "O", "Ta", "Ta", "O", "Na", "O", "O", "O", "O", "Na", "O", "Ta", "Ta", "O", "Na", "O", "O", "O", "O", "Na", "O", "Ta", "Ta", "O", "Na", "O", "O", "O", "O", "Na", "O", "Ta", "Ta", "O", "Na", "O", "O", "O", "O", "Na", "O", "Ta", "Ta", "O", "Na", "O", "O", "O", "O", "Na", "O", "Ta", "Ta", "O", "Na", "O", "O", "Os", "Os", "Os", "Os", "Os", "Os", "Os", "Os", "Os", "Os", "Os", "Os", "Os", "Os", "Os", "Os", "Os", "Os", "Os", "Os", "Os", "Os", "Os", "Os", "Os", "Os", "Os", "Os", "Os", "Os", "Os", "Os", "Os", "Os", "Os", "Os", "Os", "Os", "Os", "Os", "Os", "Os", "Os", "Os", "Os", "Os", "Os", "Os"], "positions_angstrom": [[-0.742, 2.778, 5.554], [-7.505, 2.394, 5.5], [-2.934, 2.764, 6.199], [-9.87, 4.863, 6.743], [-6.6, 2.755, 6.979], [-13.196, 2.761, 7.012], [-3.122, 0.544, 6.775], [-9.676, 2.643, 6.118], [-5.266, 4.085, 6.868], [-11.685, 1.618, 7.057], [-12.685, 4.512, 7.476], [-5.806, 1.216, 7.7], [-1.227, 0.015, 8.257], [-7.878, 3.179, 8.258], [-4.254, 5.406, 8.034], [-10.954, 5.404, 8.044], [-0.876, 2.278, 8.396], [-7.748, 0.028, 8.475], [-3.192, 3.898, 8.657], [-9.702, 1.158, 8.953], [-10.445, 3.878, 9.247], [-3.39, 1.219, 9.373], [-12.334, 2.703, 10.043], [-5.603, 4.974, 9.793], [-2.276, 2.718, 9.986], [-9.039, 2.717, 9.982], [-12.241, 0.422, 9.888], [-5.39, 2.648, 10.107], [-1.087, 4.294, 10.298], [-7.465, 1.576, 10.545], [-8.162, 4.303, 10.806], [-1.032, 1.65, 10.989], [-10.244, 5.398, 11.282], [-3.406, 3.103, 11.436], [-13.395, 0.026, 11.334], [-6.615, 5.378, 11.328], [-10.02, 2.345, 11.551], [-3.264, 5.416, 11.363], [-12.368, 3.96, 12.133], [-5.195, 1.109, 12.164], [-5.904, 3.825, 12.381], [-12.342, 1.24, 12.646], [-7.91, 2.693, 12.988], [-1.352, 5.258, 12.823], [-11.231, 2.673, 13.27], [-4.536, 2.618, 13.194], [-7.649, 0.43, 13.143], [-0.91, 2.851, 13.125], [-10.085, 4.367, 13.453], [-2.834, 1.78, 13.767], [-3.78, 4.388, 13.906], [-9.872, 1.628, 14.209], [-5.802, 5.322, 14.37], [-12.082, 3.046, 14.877], [-8.888, -0.075, 14.476], [-2.383, 0.023, 14.445], [-5.345, 2.194, 14.806], [-12.382, -0.172, 14.393], [-7.724, 3.891, 14.975], [-0.914, -1.013, 15.073], [-5.349, 2.063, 16.919], [-5.309, 4.769, 17.157], [-7.604, 3.477, 16.993], [-9.807, 2.011, 17.091], [-7.582, 6.12, 17.099], [-9.857, 4.785, 17.107], [-12.056, 3.333, 16.98], [-14.324, 1.988, 17.119], [-12.066, 6.122, 17.157], [-14.316, 4.715, 17.069], [-16.567, 3.386, 17.132], [-16.561, 6.149, 17.069], [-4.622, 3.376, 19.23], [-4.629, 6.138, 19.242], [-6.866, 4.747, 19.22], [-9.093, 3.39, 19.203], [-6.855, 2.06, 19.19], [-9.103, 6.116, 19.235], [-11.357, 4.74, 19.249], [-13.577, 3.394, 19.197], [-11.341, 2.057, 19.221], [-13.598, 6.107, 19.235], [-15.834, 4.768, 19.213], [-15.832, 2.042, 19.262], [-5.358, 2.04, 21.447], [-5.358, 4.757, 21.447], [-7.601, 3.399, 21.447], [-9.844, 2.04, 21.447], [-7.601, 6.116, 21.447], [-9.844, 4.757, 21.447], [-12.086, 3.399, 21.447], [-14.33, 2.04, 21.447], [-12.086, 6.116, 21.447], [-14.33, 4.757, 21.447], [-16.572, 3.399, 21.447], [-16.572, 6.116, 21.447], [-4.61, 3.399, 23.603], [-4.61, 6.116, 23.603], [-6.853, 4.758, 23.603], [-9.096, 3.399, 23.603], [-6.853, 2.04, 23.603], [-9.096, 6.116, 23.603], [-11.339, 4.758, 23.603], [-13.582, 3.399, 23.603], [-11.339, 2.04, 23.603], [-13.582, 6.116, 23.603], [-15.825, 4.758, 23.603], [-15.825, 2.04, 23.603]]}, "structure_relaxed_by_DFT": {"cell_angstrom": [[0.0, 5.435, 0.0], [-13.458, 0.0, 0.0], [0.0, 0.0, 29.103]], "elements": ["O", "O", "Na", "O", "Ta", "Ta", "O", "Na", "O", "O", "O", "O", "Na", "O", "Ta", "Ta", "O", "Na", "O", "O", "O", "O", "Na", "O", "Ta", "Ta", "O", "Na", "O", "O", "O", "O", "Na", "O", "Ta", "Ta", "O", "Na", "O", "O", "O", "O", "Na", "O", "Ta", "Ta", "O", "Na", "O", "O", "O", "O", "Na", "O", "Ta", "Ta", "O", "Na", "O", "O", "Os", "Os", "Os", "Os", "Os", "Os", "Os", "Os", "Os", "Os", "Os", "Os", "Os", "Os", "Os", "Os", "Os", "Os", "Os", "Os", "Os", "Os", "Os", "Os", "Os", "Os", "Os", "Os", "Os", "Os", "Os", "Os", "Os", "Os", "Os", "Os", "Os", "Os", "Os", "Os", "Os", "Os", "Os", "Os", "Os", "Os", "Os", "Os"], "positions_angstrom": [[-0.742, 2.778, 5.554], [-7.505, 2.394, 5.5], [-2.934, 2.764, 6.199], [-9.87, 4.863, 6.743], [-6.6, 2.755, 6.979], [-13.196, 2.761, 7.012], [-3.122, 0.544, 6.775], [-9.676, 2.643, 6.118], [-5.266, 4.085, 6.868], [-11.685, 1.618, 7.057], [-12.685, 4.512, 7.476], [-5.806, 1.216, 7.7], [-1.227, 0.015, 8.257], [-7.878, 3.179, 8.258], [-4.254, 5.406, 8.034], [-10.954, 5.404, 8.044], [-0.876, 2.278, 8.396], [-7.748, 0.028, 8.475], [-3.192, 3.898, 8.657], [-9.702, 1.158, 8.953], [-10.445, 3.878, 9.247], [-3.39, 1.219, 9.373], [-12.334, 2.703, 10.043], [-5.603, 4.974, 9.793], [-2.276, 2.718, 9.986], [-9.039, 2.717, 9.982], [-12.241, 0.422, 9.888], [-5.39, 2.648, 10.107], [-1.087, 4.294, 10.298], [-7.465, 1.576, 10.545], [-8.188, 4.318, 10.764], [-1.14, 1.552, 11.051], [-10.235, 5.406, 11.301], [-3.431, 3.133, 11.386], [-13.341, 0.008, 11.343], [-6.63, 5.376, 11.315], [-9.97, 2.339, 11.563], [-3.268, 5.459, 11.41], [-12.307, 3.951, 12.013], [-5.224, 1.116, 12.12], [-5.946, 3.81, 12.329], [-12.272, 1.274, 12.533], [-7.898, 2.657, 12.908], [-0.952, 5.196, 13.207], [-11.179, 2.688, 13.261], [-4.537, 2.637, 13.132], [-7.67, 0.447, 13.089], [-0.865, 2.703, 13.226], [-10.138, 4.401, 13.455], [-2.916, 1.59, 13.614], [-3.752, 4.396, 13.714], [-9.92, 1.652, 14.266], [-5.76, 5.371, 14.247], [-12.246, 3.101, 14.749], [-8.826, -0.128, 14.477], [-2.368, -0.059, 14.464], [-5.328, 2.278, 14.754], [-12.309, -0.129, 14.279], [-7.722, 3.807, 14.81], [-1.711, -1.828, 15.359], [-5.429, 2.145, 16.841], [-5.414, 4.868, 17.01], [-7.689, 3.528, 16.866], [-9.911, 2.101, 16.937], [-7.664, 6.213, 16.948], [-9.958, 4.864, 16.979], [-12.147, 3.441, 16.848], [-14.418, 2.111, 16.959], [-12.164, 6.19, 17.014], [-14.398, 4.861, 16.908], [-16.625, 3.496, 16.985], [-16.653, 6.205, 16.935], [-4.712, 3.488, 19.09], [-4.715, 6.209, 19.094], [-6.957, 4.852, 19.084], [-9.185, 3.494, 19.07], [-6.948, 2.133, 19.075], [-9.187, 6.203, 19.083], [-11.444, 4.841, 19.105], [-13.673, 3.489, 19.093], [-11.431, 2.141, 19.072], [-13.678, 6.218, 19.083], [-15.92, 4.865, 19.08], [-15.922, 2.121, 19.112], [-5.44, 2.133, 21.267], [-5.44, 4.851, 21.267], [-7.683, 3.492, 21.267], [-9.926, 2.133, 21.267], [-7.683, 6.21, 21.267], [-9.926, 4.851, 21.267], [-12.169, 3.492, 21.267], [-14.412, 2.133, 21.267], [-12.169, 6.21, 21.267], [-14.412, 4.851, 21.267], [-16.655, 3.492, 21.267], [-16.655, 6.21, 21.267], [-4.693, 3.492, 23.422], [-4.693, 6.21, 23.422], [-6.936, 4.851, 23.422], [-9.179, 3.492, 23.422], [-6.936, 2.134, 23.422], [-9.179, 6.21, 23.422], [-11.422, 4.851, 23.422], [-13.664, 3.492, 23.422], [-11.422, 2.134, 23.422], [-13.664, 6.21, 23.422], [-15.908, 4.851, 23.422], [-15.908, 2.134, 23.422]]}, "run_times": ["search of a film's placings with PET-MAD (108 atoms): 179 s on 16 vCPUs (AMD EPYC).", "r²SCAN+rVV10 relaxation of a slab, 6 runs (48 to 108 atoms): 34 to 879 s each on 16 vCPUs (AMD EPYC).", "r²SCAN+rVV10 levels of a slab (108 atoms): 67 s on 16 vCPUs (AMD EPYC)."]}